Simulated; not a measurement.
{"series": "Guests put into the same voids of amorphous TaN, in which only the guest changes", "guest": "Li", "host": "amorphous TaN", "what": "One extra Li atom, put in turn into each cell's roomiest void and the roomiest that lies 4.5 Å or more from that, and the lowest way that was found out of the place in which it comes to rest. That can be the site of a host atom, which it has pushed away. These are single hops, often uphill or with neighbours moving too, and not a path across the film.", "method": "Plane-wave PAW DFT in our DFT code, in neutral cells at the host's own lattice, with a Gaussian smearing of 0.1 eV and no vibrational terms. r²SCAN relaxed the atoms to about 0.025 eV/Å, and ran climbing-image elastic bands to 0.06, at the one k-point (¼, ¼, ¼) and without the program's default test that a top has only one unstable direction. Its energies are single points with a search for lower electronic states, on a shifted 2×2×2 mesh, with a smooth cutoff centred on 510 eV, and are extrapolated to no smearing. PBEsol and RPBE have the same structures, scaled to the host's volume in that functional, with no relaxation or search of their own, so a very low barrier can come out negative. They start from r²SCAN's state, or for a foreign guest from V to Ni afresh, with a moment on it.", "search": "The learned potential PET-MAD-S 1.6 let the guest fall, up to six times, to any lower state that it found within 2 Å or behind a barrier under 0.3 eV. It then pulled it in up to 16 directions until it rested in a well 2 Å or more away, and relaxed up to six of those paths. r²SCAN ran up to four of the lowest. From r²SCAN's start, another learned potential then made bands to up to 32 points around the guest, and r²SCAN ran up to three of the lowest. Where r²SCAN met a lower start, both searches proposed again from there, for up to six rounds in all. r²SCAN's lowest band from the last start that moves the guest 1.8 Å or more is given, with any that ends in a well preferred.", "definitions": "The solution energy is the cell's with the guest, less the host's and that of an atom of the guest's element. Where the host relaxed to a lower state once the guest was taken out, that state is the reference (host_settled_by_eV). The barrier is the path's top over its start, and the top over the element is the sum of those two. Any settling of the glass along the path counts in its top and end. An element's reference is its crystal, relaxed in each functional: body-centred cubic Li. A rate is (kT/h) exp(−barrier/kT), with that prefactor assumed, for a guest that is already at the start. It ignores the hop back, and so is no rate of diffusion. Neighbours lie within 0.45 Å of the sum of the two covalent radii. Charges and volumes are Bader's, and are null where the program warned of unstable basins at or beside the guest, and for Be, whose charges proved erratic. Moments are Hirshfeld's, and in a host that is otherwise no magnet a small one on the cell alone may be an artefact. atoms_near lists those within 3.6 Å of the guest, by their x, y and z from it in Å. band is at the one k-point, and gives each image's distance of the guest from its start in Å, and its energy in eV. Of the other bands, an unfinished one was usually stopped as too high, so its top is no saddle, and one to no well ends under 0.05 eV below its top. band's_warnings are the program's own codes. estimated_change_at_a_relaxed_volume_eV comes from the pressures and the bulk modulus, and isn't included in any value.", "lab_check": "This missed its check. It rests on three loose measurements of Cu's activation energy, with a mark of 25% on average. The last probably includes the energy of solution, and our mean top over the element is 58% under it. We found no value that we could use for amorphous Ta–N, Ta–Si–N, Ti–Si–N, W–N or a carbide. In 32 scored cases in metallic glasses the same barrier was on average 53% off, and too low in all. So these single hops' barriers and rates shouldn't be taken for those of long-range diffusion. No solution energy was checked.", "known_errors": "Sites differ, so in nitrides and carbides a case's mean solution energy has a standard error of about 0.24 eV (34% of its typical size), and its mean barrier one of 0.23 eV (18%). In other hosts those are 0.16 eV (26%) and 0.18 eV (16%). A missed path leaves a barrier too high, and a missed site leaves a solution energy too high and usually its barrier too low. A settling of the glass that no run exposed counts as binding, and leaves a solution energy too low. The later rounds of the search lowered the first round's top by over 0.1 eV in 161 of 791 voids. In 5% of hops the motion across the top is chiefly the host's, so the barrier of the guest's own step may differ. In 15 cases, a search twice as hard from another seed moved 90 solution energies by a mean of 0.24 eV (31% of their mean size): 22 down and 14 up by over 0.1 eV, and at worst by 2.0. It moved 88 barriers by a mean of 0.29 eV (22% of their mean size): 22 down and 24 up by over 0.1 eV, and at worst by 2.5. It moved those 15 cases' mean barriers by a mean of 0.16 eV (12% of their mean size). Going from the one k-point to the mesh moved 1309 barriers of voids and vacancies by a mean of 0.05 eV (5% of their mean size), and a 3×3×3 mesh then moved 16 voids' barriers by a mean of 0.02 eV (1% of their mean size). VASP's r²SCAN, on the same structures, differed from 23 barriers by a mean of 0.005 eV (0.5% of their mean size). The test of a top's order left 13 voids' barriers unchanged, 12 of them in metallic glasses. Three more, in trial cells of nitrides, gave no comparison, as the repeat found a lower start. No larger cell was tried.", "the_host": {"cells": "3 periodic cells with no surface, chosen from four or five for a low energy and no strong Bragg peak, though so small a cell can be partly ordered or demixed. Learned potentials quenched them from the melt (NEP89, under 1 GPa, at about 600 K/ps; PET-MAD-S 1.6 at about 300 K/ps), with springs to keep hot anions from pairing. The learned PET-MAD-S 1.6 annealed each briefly and kept whichever of 430 or more local disturbances, swaps of unlike atoms among them, lowered it, and r²SCAN relaxed it to about zero stress. Such a glass can still settle further, and a deposited film can be more porous, less pure or crystalline.", "atoms_in_a_cell": {"N": 56, "Ta": 56}, "in_r²SCAN_without_spin": {"density_g_cm3": 13.41, "one_cell's_rough_bulk_modulus_GPa": 250, "states_at_the_Fermi_level_per_eV_and_atom": 0.26, "mean_Bader_charges_e": {"N": -1.7, "Ta": 1.7}}}, "over_the_voids": {"solution_energy_eV": {"count": 6, "mean": {"r²SCAN": -0.72, "PBEsol": -0.81, "RPBE": -0.56}, "r²SCAN's_range": [-1.05, -0.31], "r²SCAN's_standard_error": 0.12, "methods'_agreement_beyond_0.05_eV": {"on_each_member's_sign": {"agree": 6, "disagree": 0}, "on_each_pair's_order": {"agree": 12, "disagree": 1, "too_close_to_tell": 2}}}, "barrier_eV": {"count": 6, "mean": {"PBEsol": 1.48, "RPBE": 1.38}, "r²SCAN's_range": [0.8], "r²SCAN's_standard_error": 0.35, "methods'_agreement_beyond_0.05_eV": {"on_each_member's_sign": {"agree": 6, "disagree": 0}, "on_each_pair's_order": {"agree": 15, "disagree": 0}}}, "top_over_the_element_eV": {"count": 6, "mean": {"PBEsol": 0.67, "RPBE": 0.81}, "r²SCAN's_range": [-0.25], "r²SCAN's_standard_error": 0.35, "methods'_agreement_beyond_0.05_eV": {"on_each_member's_sign": {"agree": 5, "disagree": 0, "too_close_to_tell": 1}, "on_each_pair's_order": {"agree": 15, "disagree": 0}}}}, "voids": [{"cell": 1, "doubts": ["Some of these results are doubtful; see the notes after them."], "solution_energy_eV": {"r²SCAN": -0.31, "PBEsol": -0.52, "RPBE": -0.22}, "barrier_eV": {"r²SCAN": 1.27, "PBEsol": 1.37, "RPBE": 1.24}, "top_over_the_element_eV": {"r²SCAN": 0.96, "PBEsol": 0.85, "RPBE": 1.01}, "end_over_start_eV": {"r²SCAN": 0.55, "PBEsol": 0.67, "RPBE": 0.55}, "log10_of_the_hop's_rate_per_s": {"100 °C": {"r²SCAN": -4.2, "PBEsol": -5.5, "RPBE": -3.8, "spread": 1.7}, "400 °C": {"r²SCAN": 3.7, "PBEsol": 2.9, "RPBE": 3.9, "spread": 1.0}}, "host_settled_by_eV": {"r²SCAN": 0.46}, "in_r²SCAN": {"start's_distance_from_the_void_Å": 0.3, "at_the_start": {"neighbours": {"N": {"count": 3, "shortest_Å": 2.17, "mean_Å": 2.31}, "Ta": {"count": 9, "shortest_Å": 2.67, "mean_Å": 3.01}}, "charge_e": 0.87, "volume_Å³": 3.3, "moment_μB": 0.0}, "host_atoms_displaced_over_1_Å_at_the_start": {}, "rise_in_the_cell's_pressure_on_insertion_GPa": 0.39, "estimated_change_at_a_relaxed_volume_eV": {"solution_energy": -0.02, "barrier": -0.02}, "at_the_top": {"neighbours": {"N": {"count": 3, "shortest_Å": 1.83, "mean_Å": 1.95}, "Ta": {"count": 5, "shortest_Å": 2.45, "mean_Å": 2.68}}, "charge_e": 0.84, "volume_Å³": 2.8, "moment_μB": 0.0}, "moving_most_across_the_top": "the guest", "at_the_end": {"neighbours": {"N": {"count": 4, "shortest_Å": 1.94, "mean_Å": 2.13}, "Ta": {"count": 8, "shortest_Å": 2.6, "mean_Å": 2.93}}, "charge_e": 0.85, "volume_Å³": 2.8, "moment_μB": 0.0}, "jump_Å": 2.81, "neighbours_left_behind": 7, "other_atoms_that_moved_over_1_Å": ["Ta 2.0"], "band": [[0.0, 0.0], [0.6, 0.21], [0.7, 0.71], [0.6, 0.63], [1.7], [2.5, 0.95], [2.8, 0.51]], "other_bands'_tops_eV": ["1.14", "1.94", "1.95 (unfinished)", "2.44 (unfinished)", "3.42 (unfinished)"], "moved_with_spin": false, "rise_in_the_cell's_pressure_from_start_to_top_GPa": 0.25}, "notes_on_the_results": {"doubts": ["The host settled by 0.5 eV around this guest, so its cell is no longer quite the one that other guests met."]}}, {"cell": 1, "doubts": ["Some of these results are doubtful; see the notes after them."], "solution_energy_eV": {"r²SCAN": -0.67, "PBEsol": -0.83, "RPBE": -0.53}, "barrier_eV": {"r²SCAN": 1.07, "PBEsol": 1.19, "RPBE": 1.08}, "top_over_the_element_eV": {"r²SCAN": 0.4, "PBEsol": 0.35, "RPBE": 0.55}, "end_over_start_eV": {"r²SCAN": 0.64, "PBEsol": 0.62, "RPBE": 0.63}, "log10_of_the_hop's_rate_per_s": {"100 °C": {"r²SCAN": -1.6, "PBEsol": -3.1, "RPBE": -1.7, "spread": 1.5}, "400 °C": {"r²SCAN": 5.1, "PBEsol": 4.3, "RPBE": 5.1, "spread": 0.8}}, "host_settled_by_eV": {"r²SCAN": 0.46}, "in_r²SCAN": {"start's_distance_from_the_void_Å": 0.4, "at_the_start": {"neighbours": {"N": {"count": 3, "shortest_Å": 1.92, "mean_Å": 1.95}, "Ta": {"count": 7, "shortest_Å": 2.66, "mean_Å": 2.9}}, "charge_e": 0.85, "volume_Å³": 2.9, "moment_μB": 0.0, "atoms_near": "N 1.86 -0.32 0.37; N -1.25 0.79 -1.25; N -0.53 0.46 1.86; Ta 1.18 -0.87 2.22; Ta -0.22 2.62 -0.55; Ta -2.40 -0.99 -1.15; Ta 2.25 -0.85 -1.58; Ta -0.23 0.20 -2.92; N -0.33 -2.38 1.92; Ta -1.76 -1.01 2.38; Ta 2.72 1.54 0.62; N -2.15 2.44 0.51; N -1.13 -3.01 -0.96; N -2.87 -1.61 0.73; Ta 0.46 -3.41 0.40; N 1.24 3.03 1.15; Ta 0.57 1.90 2.93"}, "host_atoms_displaced_over_1_Å_at_the_start": {}, "rise_in_the_cell's_pressure_on_insertion_GPa": 0.5, "estimated_change_at_a_relaxed_volume_eV": {"solution_energy": -0.03, "barrier": -0.01}, "at_the_top": {"neighbours": {"N": {"count": 5, "shortest_Å": 1.88, "mean_Å": 2.12}, "Ta": {"count": 6, "shortest_Å": 2.47, "mean_Å": 2.72}}, "charge_e": 0.85, "volume_Å³": 2.6, "moment_μB": 0.0}, "moving_most_across_the_top": "the guest", "at_the_end": {"neighbours": {"N": {"count": 4, "shortest_Å": 1.9, "mean_Å": 2.04}, "Ta": {"count": 8, "shortest_Å": 2.43, "mean_Å": 2.8}}, "charge_e": 0.83, "volume_Å³": 2.6, "moment_μB": 0.0}, "jump_Å": 3.79, "neighbours_left_behind": 8, "other_atoms_that_moved_over_1_Å": [], "band": [[0.0, 0.0], [0.6, 0.51], [1.4, 0.83], [1.9, 0.9], [2.6, 1.12], [3.1, 0.86], [3.5, 0.7], [3.8, 0.64]], "other_bands'_tops_eV": ["1.12", "3.33 (unfinished)", "3.52 (unfinished)", "4.99 (unfinished)"], "moved_with_spin": false, "rise_in_the_cell's_pressure_from_start_to_top_GPa": 0.15}, "notes_on_the_results": {"doubts": ["The host settled by 0.5 eV around this guest, so its cell is no longer quite the one that other guests met."]}}, {"cell": 2, "doubts": ["Some of these results are doubtful; see the notes after them."], "solution_energy_eV": {"r²SCAN": -0.73, "PBEsol": -0.84, "RPBE": -0.54}, "barrier_eV": {"r²SCAN": 1.0, "PBEsol": 0.83, "RPBE": 0.78}, "top_over_the_element_eV": {"r²SCAN": 0.27, "PBEsol": -0.01, "RPBE": 0.24}, "end_over_start_eV": {"r²SCAN": 0.58, "PBEsol": 0.54, "RPBE": 0.51}, "log10_of_the_hop's_rate_per_s": {"100 °C": {"r²SCAN": -0.6, "PBEsol": 1.6, "RPBE": 2.4, "spread": 3.0}, "400 °C": {"r²SCAN": 5.7, "PBEsol": 6.9, "RPBE": 7.3, "spread": 1.6}}, "host_settled_by_eV": {"r²SCAN": 0.36}, "in_r²SCAN": {"start's_distance_from_the_void_Å": 0.7, "at_the_start": {"neighbours": {"N": {"count": 4, "shortest_Å": 2.03, "mean_Å": 2.19}, "Ta": {"count": 8, "shortest_Å": 2.75, "mean_Å": 3.09}}, "charge_e": 0.88, "volume_Å³": 3.2, "moment_μB": 0.0}, "host_atoms_displaced_over_1_Å_at_the_start": {"N": 1}, "rise_in_the_cell's_pressure_on_insertion_GPa": 0.39, "estimated_change_at_a_relaxed_volume_eV": {"solution_energy": 0.0, "barrier": -0.01}, "at_the_top": {"neighbours": {"N": {"count": 2, "shortest_Å": 1.97, "mean_Å": 1.99}, "Ta": {"count": 7, "shortest_Å": 2.44, "mean_Å": 2.92}}, "charge_e": 0.85, "volume_Å³": 3.0, "moment_μB": 0.0}, "moving_most_across_the_top": "the guest", "at_the_end": {"neighbours": {"N": {"count": 4, "shortest_Å": 1.96, "mean_Å": 2.13}, "Ta": {"count": 8, "shortest_Å": 2.65, "mean_Å": 2.81}}, "charge_e": 0.85, "volume_Å³": 2.8, "moment_μB": 0.0}, "jump_Å": 3.09, "neighbours_left_behind": 8, "other_atoms_that_moved_over_1_Å": [], "band": [[0.0, 0.0], [0.7, 0.24], [1.2, 0.55], [1.9, 0.78], [2.4, 1.0], [2.8, 0.75], [3.1, 0.56]], "other_bands'_tops_eV": ["1.00", "2.92 (unfinished)", "2.92 (unfinished)", "3.44 (unfinished)"], "moved_with_spin": false, "rise_in_the_cell's_pressure_from_start_to_top_GPa": 0.61}, "notes_on_the_results": {"doubts": ["The host settled by 0.4 eV around this guest, so its cell is no longer quite the one that other guests met."]}}, {"cell": 2, "solution_energy_eV": {"r²SCAN": -1.05, "PBEsol": -1.0, "RPBE": -0.91}, "barrier_eV": {"r²SCAN": 0.8, "PBEsol": 0.63, "RPBE": 0.7}, "top_over_the_element_eV": {"r²SCAN": -0.25, "PBEsol": -0.37, "RPBE": -0.21}, "end_over_start_eV": {"r²SCAN": 0.55, "PBEsol": 0.37, "RPBE": 0.44}, "log10_of_the_hop's_rate_per_s": {"100 °C": {"r²SCAN": 2.0, "PBEsol": 4.4, "RPBE": 3.5, "spread": 2.4}, "400 °C": {"r²SCAN": 7.1, "PBEsol": 8.4, "RPBE": 7.9, "spread": 1.3}}, "in_r²SCAN": {"start's_distance_from_the_void_Å": 2.9, "at_the_start": {"neighbours": {"N": {"count": 4, "shortest_Å": 1.89, "mean_Å": 1.96}, "Ta": {"count": 8, "shortest_Å": 2.66, "mean_Å": 2.98}}, "charge_e": 0.86, "volume_Å³": 2.7, "moment_μB": 0.0}, "host_atoms_displaced_over_1_Å_at_the_start": {}, "rise_in_the_cell's_pressure_on_insertion_GPa": 1.36, "estimated_change_at_a_relaxed_volume_eV": {"solution_energy": -0.04, "barrier": 0.01}, "at_the_top": {"neighbours": {"N": {"count": 2, "shortest_Å": 1.92, "mean_Å": 1.92}, "Ta": {"count": 7, "shortest_Å": 2.63, "mean_Å": 2.92}}, "charge_e": 0.86, "volume_Å³": 3.1, "moment_μB": 0.0}, "moving_most_across_the_top": "the guest", "at_the_end": {"neighbours": {"N": {"count": 4, "shortest_Å": 1.99, "mean_Å": 2.21}, "Ta": {"count": 8, "shortest_Å": 2.66, "mean_Å": 2.94}}, "charge_e": 0.87, "volume_Å³": 3.0, "moment_μB": 0.0}, "jump_Å": 3.03, "neighbours_left_behind": 9, "other_atoms_that_moved_over_1_Å": [], "band": [[0.0, 0.0], [0.6, 0.25], [1.2, 0.51], [1.8, 0.75], [2.2, 0.65], [2.6, 0.56], [3.0, 0.49]], "other_bands'_tops_eV": ["0.75", "3.50 (unfinished)", "4.69 (unfinished)"], "moved_with_spin": false, "rise_in_the_cell's_pressure_from_start_to_top_GPa": -0.25}}, {"cell": 3, "doubts": ["Some of these results are doubtful; see the notes after them."], "solution_energy_eV": {"r²SCAN": -1.04, "PBEsol": -1.17, "RPBE": -0.83}, "barrier_eV": {"PBEsol": 2.97, "RPBE": 2.7}, "top_over_the_element_eV": {"PBEsol": 1.8, "RPBE": 1.88}, "end_over_start_eV": {"PBEsol": 2.87, "RPBE": 2.62}, "log10_of_the_hop's_rate_per_s": {"100 °C": {"r²SCAN": -29.0, "PBEsol": -27.2, "RPBE": -23.6, "spread": 5.4}, "400 °C": {"r²SCAN": -10.1, "PBEsol": -9.1, "RPBE": -7.1, "spread": 3.0}}, "host_settled_by_eV": {"r²SCAN": 0.38}, "in_r²SCAN": {"start's_distance_from_the_void_Å": 0.7, "at_the_start": {"neighbours": {"N": {"count": 3, "shortest_Å": 1.93, "mean_Å": 2.05}, "Ta": {"count": 9, "shortest_Å": 2.85, "mean_Å": 3.02}}, "charge_e": 0.88, "volume_Å³": 3.0, "moment_μB": 0.0, "atoms_near": "N -0.20 1.08 1.59; N 1.31 -1.02 -1.03; N 1.05 1.74 -0.99; N -0.38 -2.12 1.27; N -2.48 0.37 -0.68; Ta -2.26 1.31 1.12; Ta 1.62 -2.29 0.69; Ta 1.08 0.41 -2.68; Ta 2.81 0.80 -0.25; Ta -0.81 -0.83 2.74; Ta 0.40 2.96 0.55; Ta -1.93 -0.64 -2.35; Ta 1.82 0.65 2.45; N -1.69 -2.42 -1.25; N -0.97 1.12 -2.94; Ta 0.32 -2.58 -2.05; N -2.66 -0.38 2.16; N -1.77 2.98 0.01"}, "host_atoms_displaced_over_1_Å_at_the_start": {}, "rise_in_the_cell's_pressure_on_insertion_GPa": 0.26, "estimated_change_at_a_relaxed_volume_eV": {"solution_energy": 0.0, "barrier": -0.08}, "at_the_top": {"neighbours": {"N": {"count": 2, "shortest_Å": 1.82, "mean_Å": 1.99}, "Ta": {"count": 8, "shortest_Å": 2.41, "mean_Å": 2.81}}, "charge_e": 0.82, "volume_Å³": 2.7, "moment_μB": 0.0}, "moving_most_across_the_top": "the guest", "at_the_end": {"neighbours": {"N": {"count": 3, "shortest_Å": 1.93, "mean_Å": 2.01}, "Ta": {"count": 6, "shortest_Å": 2.32, "mean_Å": 2.6}}, "charge_e": 0.81, "volume_Å³": 2.6, "moment_μB": 0.0}, "jump_Å": 4.29, "neighbours_left_behind": 10, "other_atoms_that_moved_over_1_Å": [], "band": [[0.0, 0.0], [0.7, 0.32], [1.4, 0.92], [2.1, 1.35], [2.6, 1.6], [2.8, 1.75], [3.0, 1.97], [3.5, 2.8], [4.0, 3.15], [4.3, 3.07]], "other_bands'_tops_eV": ["3.28", "3.28 (unfinished)", "3.61 (unfinished)", "3.77 (unfinished)", "3.79 (unfinished)", "3.89 (unfinished)"], "moved_with_spin": false, "rise_in_the_cell's_pressure_from_start_to_top_GPa": 1.66}, "notes_on_the_results": {"doubts": ["The host settled by 0.4 eV around this guest, so its cell is no longer quite the one that other guests met."]}}, {"cell": 3, "doubts": ["Some of these results are doubtful; see the notes after them."], "solution_energy_eV": {"r²SCAN": -0.5, "PBEsol": -0.52, "RPBE": -0.34}, "barrier_eV": {"PBEsol": 1.9, "RPBE": 1.76}, "top_over_the_element_eV": {"PBEsol": 1.38, "RPBE": 1.42}, "end_over_start_eV": {"PBEsol": 1.7}, "log10_of_the_hop's_rate_per_s": {"100 °C": {"r²SCAN": -13.5, "PBEsol": -12.8, "RPBE": -10.9, "spread": 2.6}, "400 °C": {"r²SCAN": -1.5, "PBEsol": -1.1, "RPBE": 0.0, "spread": 1.5}}, "host_settled_by_eV": {"r²SCAN": 0.38}, "in_r²SCAN": {"start's_distance_from_the_void_Å": 0.1, "at_the_start": {"neighbours": {"N": {"count": 4, "shortest_Å": 1.97, "mean_Å": 2.03}, "Ta": {"count": 9, "shortest_Å": 2.58, "mean_Å": 2.95}}, "charge_e": 0.85, "volume_Å³": 2.7, "moment_μB": 0.0}, "host_atoms_displaced_over_1_Å_at_the_start": {}, "rise_in_the_cell's_pressure_on_insertion_GPa": 1.0, "estimated_change_at_a_relaxed_volume_eV": {"solution_energy": -0.03, "barrier": -0.06}, "at_the_top": {"neighbours": {"N": {"count": 3, "shortest_Å": 1.86, "mean_Å": 1.97}, "Ta": {"count": 7, "shortest_Å": 2.68, "mean_Å": 2.92}}, "charge_e": 0.87, "volume_Å³": 2.9, "moment_μB": 0.0}, "moving_most_across_the_top": "the guest", "at_the_end": {"neighbours": {"N": {"count": 3, "shortest_Å": 1.97, "mean_Å": 2.12}, "Ta": {"count": 8, "shortest_Å": 2.76, "mean_Å": 2.97}}, "charge_e": 0.87, "volume_Å³": 3.1, "moment_μB": 0.0}, "jump_Å": 2.65, "neighbours_left_behind": 7, "other_atoms_that_moved_over_1_Å": ["Ta 2.2"], "band": [[0.0, 0.0], [0.2, 0.26], [0.5, 0.69], [0.7, 1.25], [0.8, 1.63], [0.8, 1.7], [1.2, 1.81], [1.6, 1.95], [2.2, 1.92], [2.5, 1.87], [2.6, 1.72]], "other_bands'_tops_eV": ["2.06", "0.78 (to no well)", "2.84 (unfinished)", "2.90 (unfinished)", "3.04 (unfinished)"], "moved_with_spin": false, "rise_in_the_cell's_pressure_from_start_to_top_GPa": 0.99}, "notes_on_the_results": {"doubts": ["The host settled by 0.4 eV around this guest, so its cell is no longer quite the one that other guests met."]}}], "run_times": ["a search for paths on the learned potential PET-MAD-S 1.6 (113 atoms): 2,546 s on 16 vCPUs (Intel Xeon).", "r²SCAN relaxations and elastic bands in our DFT code, for a guest in a void, 18 runs (113 atoms): 24 to 98 s each on one H200.", "searches for saddles and their ends with a learned potential, and not DFT, 10 runs (113 atoms): 25 to 97 s each on one shared H100.", "searches for lower electronic states, and single points in r²SCAN, PBEsol and RPBE, in our DFT code, 6 runs (112 to 113 atoms): 39 to 117 s each on one H200.", "a search for paths on the learned potential PET-MAD-S 1.6, 4 runs (113 atoms): 1,157 to 2,711 s each on 4 vCPUs (AMD EPYC, Intel Xeon).", "r²SCAN relaxations and elastic bands in our DFT code, for a guest in a void, 2 runs (113 atoms): 30 to 71 s each on one H100.", "searches for lower electronic states, and single points in r²SCAN, PBEsol and RPBE, in our DFT code, 7 runs (112 to 113 atoms): 41 to 123 s each on one H100.", "searches for lower electronic states, and single points in r²SCAN, PBEsol and RPBE, in our DFT code (112 atoms): 873 s on 16 vCPUs (AMD EPYC).", "r²SCAN relaxation of an element's crystal in our DFT code (1 atoms): 8 s on 8 vCPUs (AMD EPYC).", "PBEsol relaxation of an element's crystal in our DFT code (1 atoms): 7 s on 8 vCPUs (AMD EPYC).", "RPBE relaxation of an element's crystal in our DFT code (1 atoms): 6 s on 8 vCPUs (AMD EPYC)."]}